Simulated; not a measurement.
{"formula": "Sm2Cr2C3", "space_group": "C2/m", "property": "surface energy and work function", "of": {"face": "(0 0 1)", "termination": "Sm, with C at 0.55 Å beneath it as cut"}, "method": {"name": "r²SCAN on a slab", "program": "our DFT code", "known_error": "In our r²SCAN tests on four faces of Fe and Ni, work functions were 0.25 to 1.0 eV too low, and Fe's mean surface energy matched measurement; other magnets' are untested."}, "notes": ["The slab was started in the crystal's magnetic order, and no other was tried at the face.", "The surface stress is rough: in our test on one face of a metal, it went from 0.8 to 1.9 N/m with the mesh and the thickness.", "The moments are sizes, for each element's outermost atoms, however deep those lie. Each is within a sphere whose radius is about 0.4 of its atom's shortest bond, so a change in that bond at the face changes the value by that alone.", "The cut breaks 16.6 Sm–Sm (3.33 to 3.65 Å) and 11.1 Sm–C (2.57 Å) bonds per nm², for the two new faces together.", "The slab is bare and stoichiometric. A learned potential (PET-OMat) chose its cut and starting positions, from which r²SCAN relaxed it. A reconstruction may have been missed, and no other thickness was tried.", "The remaining notes are on the crystal's structure and ground state.", "Sm is calculated as trivalent, with its 4f electrons held in the core, so their moment and levels are left out. Its PAW file is pslibrary's, regenerated with an added f projector that was set by agreement with VASP.", "r²SCAN puts the magnetic metals Cr, Fe and Co too low in energy beside many of their compounds, so one that has been made can seem unstable, most of all where that element is among its competing phases.", "r²SCAN can give a metal moments that are too large, or that the real one lacks, and can choose the wrong order."], "caution": "Some of these results are doubtful; see the notes after them.", "values": {"surface_energy_J_per_m2": 1.29, "work_function_eV": 2.32, "tensile_surface_stress_averaged_over_directions_N_per_m": 1.3, "outer_atoms_move_out_from_slab_middle_A": {"Sm": -0.06}, "moment_within_spheres_of_topmost_atoms_μB": {"Cr": 0.31}, "their_moment_within_spheres_in_the_crystal_μB": {"Cr": 0.79}}, "structure": {"cell": {"a": 10.396, "b": 3.475, "c": 5.672, "beta": 105.15}, "sites": [["Sm", "4i", 0.3973, 0, 0.6812], ["Cr", "4i", 0.1578, 0, 0.896], ["C", "2a", 0, 0, 0], ["C", "4i", 0.2929, 0, 0.2177]], "relaxed_in": "r²SCAN", "starting_structure": "a calculated one from the Materials Project", "slab": {"atoms": 28, "thickness_A": 10.9, "surface_cell": {"a": 3.48, "b": 10.4, "gamma": 90.0}}}, "ground_state": {"method": "r²SCAN", "program": "our DFT code", "energy_above_hull_meV_per_atom": 10, "magnetic_order_without_4f_moments": "antiferromagnetic"}, "notes_on_the_results": {"notes": ["Those differ slightly, which adds to the error of any difference between the runs, and can by itself fail a check."]}, "run_times": {"this_property": ["The learned potential PET-OMat, first guess at the structure, which DFT may not use (14 atoms): 11 s on 4 vCPUs (Intel Xeon).", "The learned potential PET-OMat, screening and relaxations of candidate slabs, 3 runs (at most 96 atoms): from 81 s (1 face) to 4.9 min (14 faces) on 16 vCPUs (AMD EPYC), summing to 8.1 min.", "Our DFT code, r²SCAN relaxation in a fixed cell, 3 runs (44 k-points, spin-polarised, cell with vacuum): from 1.9 min (28 atoms, 7 steps) to 8.0 min (42 atoms, 8 steps) on 16 vCPUs, summing to 15 min.", "Our DFT code, r²SCAN single point, 7 runs (spin-polarised): from 71 s (14 atoms, 1,024 k-points) to 11 min (28 atoms, 128 k-points, cell with vacuum) on 16 vCPUs (Intel Xeon), summing to 36 min.", "Our DFT code, r²SCAN relaxation in a fixed cell (28 atoms, 66 k-points, spin-polarised, cell with vacuum, 6 steps): 28 min on 16 vCPUs (Intel Xeon).", "Together these used 23 vCPU-hours.", "These runs were for 4 cuts of its faces together."]}}